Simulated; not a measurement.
{"fragment": "Zn(C2H5)I", "formula": "ZnC2H5I", "face": "Cu(111)", "about": "Part of a network of reactions for the thermal atomic layer deposition of Cu on itself. The slab was cut from the crystal at rev-vdW-DF2's lattice (a = 3.608 Å), and is 6.2 Å thick, with its lowest 50% of atoms held. In rev-vdW-DF2's tests of this slab with Cl, CO and an adatom, a finer k-mesh than the energies' moved an energy of adsorption by up to 0.02 eV (1.4%), a wider cell (where the site was the same) by 0.03 eV (2.2%), and more held layers by 0.04 eV (3.0%), where the percentages are of those energies' mean size.", "method": "Plane-wave PAW DFT. rev-vdW-DF2 made the structures and vibrations, from starts that learned potentials proposed, and r²SCAN+rVV10, optB88-vdW and RPBE are single points on those structures. optB88-vdW is close kin to rev-vdW-DF2, so their agreement shows little, and RPBE has no dispersion, so it binds large fragments too weakly. A star marks what is adsorbed. Each fragment is alone in its cell on a clean face, where a film that grows is crowded and rough. Energies are electronic, with no zero-point energy unless they say so. The slab is Cu64, with its lowest 32 atoms held, in a cell of 0.90 nm² by 25 Å, with a dipole correction. Its k-mesh is 2×2 shifted for structures and 4×4 shifted for energies, which are extrapolated from a Gaussian smearing of 0.2 eV. Each energy had a search for lower electronic states. rev-vdW-DF2's also tested for a magnet, and the other methods have spin only where it found one. Free molecules and solids were relaxed in rev-vdW-DF2 too, in cells and meshes of their own, and each method has one cutoff for them and the slab. Atoms count as bonded within 1.22 times the sum of their covalent radii plus 0.1 Å, and hollows of different stacking aren't told apart. Wavenumbers are with the slab held still, so by the reduced mass the stretch of a bond to one of its atoms is too low, by up to about half where that atom is much the lighter.", "search": "The learned potential PET-MAD relaxed 112 starts, which were made by docking it at random sites. Another learned potential relaxed 144 more starts. DFT relaxed 2 of the proposed structures.", "known_errors": ["Against 9 binding energies of H, O and small molecules on Ru, Rh and Ir, derived from measurements, the mean absolute error was 0.33 eV (29% of the mean size) in rev-vdW-DF2, 0.49 (43%) in r²SCAN+rVV10, 0.33 (29%) in optB88-vdW and 0.29 (25%) in RPBE. In rev-vdW-DF2, all of them were too strong. RPBE's error is mostly that of NH₃ and two alkanes, which it binds too weakly or not at all. In rev-vdW-DF2, 7 differences between them of over 0.2 eV (0.61 on average) were 25% off, and 100% had the right sign. So rev-vdW-DF2 missed our pass mark (0.2 eV and 25%, with differences under 50% off and 85% right in sign). Trends between faces are barely tested. No measured case had a halogen, a precursor or a large ligand, or was on Mo or a compound.", "In all 26 whole reactions that were checked against tabulated enthalpies (of metal halides, carbonyls and RuO₄), all four methods put the way from the gaseous precursor to the film too far uphill, by a mean 1.6 to 1.9 eV a molecule (47% to 57% of the mean size). Their spread doesn't show this error, and how it's shared among the steps is unknown.", "A random 75 early fragments were searched again, about three times as hard and from another seed. In rev-vdW-DF2 that found a state over 0.1 eV lower (3% of a mean formation energy) in 6 of them, by at most 0.8 eV. The larger ones among them had had about 50 to 65 starts on PET-MAD, where later ones have 112."], "first_starts_that_became_something_else_on_PET-MAD": {"Zn(C2H5)* + I*": 111, "Zn* + C2H5* + I*": 1}, "outcome": "No minimum was found in which it stays whole. In rev-vdW-DF2 the lowest of its starts relaxed to Zn(C2H5)* + I*.", "run_times": ["a search for a fragment's poses with the learned potential PET-MAD (73 atoms): 585 s on 16 vCPUs (Intel Xeon).", "relaxations with a learned potential, and not DFT (73 atoms): 22 s on one shared H100.", "rev-vdW-DF2 relaxation of a slab, 3 runs (64 to 73 atoms): 33 to 446 s each on 16 vCPUs (AMD EPYC).", "rev-vdW-DF2 single point on a slab, with a search for lower electronic states, 2 runs (64 atoms): 22 to 346 s each on 16 vCPUs (AMD EPYC).", "r²SCAN+rVV10 single point on a slab, with a search for lower electronic states (64 atoms): 210 s on 16 vCPUs (AMD EPYC).", "optB88-vdW single point on a slab, with a search for lower electronic states (64 atoms): 73 s on 16 vCPUs (Intel Xeon).", "RPBE single point on a slab, with a search for lower electronic states (64 atoms): 50 s on 16 vCPUs (AMD EPYC)."]}